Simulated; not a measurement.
{"formula": "Zr2Ni7", "space_group": "C2/m", "property": "surface energy and work function", "of": {"face": "(1 1 0)", "terminations": ["Zr, with Ni at 0.39 Å and Ni at 1.38 Å beneath it as cut", "Ni, with Zr at 0.42 Å, Ni at 0.81 Å and Ni at 1.80 Å beneath it as cut"]}, "method": {"name": "r²SCAN on a slab", "program": "dft", "known_error": "In our r²SCAN tests, work functions were 0.2 eV too low on average and up to 0.7 (37 faces of 16 crystals), and five elements' mean surface energies within 21% of measurement; compounds' are untested."}, "notes": ["The slab has no spin, so any moment that Ni would take up at the face is left out.", "The surface stress is rough: in our test on one face of a metal, it went from 0.8 to 1.9 N/m with the mesh and the thickness.", "The cut breaks 41.4 Zr–Ni (2.76 to 2.87 Å), 24.1 Ni–Ni (2.32 to 2.70 Å) and 6.9 Zr–Zr (3.27 Å) bonds per nm², for the two new faces together.", "The slab's two sides differ, so its energy and stress are their means, and any pair of numbers is in the order of the terminations.", "The slab is bare and stoichiometric. A learned potential (PET-OMat) chose its cut and starting positions, from which r²SCAN relaxed it, with its middle held. A reconstruction may have been missed, and no other thickness was tried."], "values": {"mean_surface_energy_J_per_m2": 2.49, "work_function_eV": [3.05, 3.61], "mean_tensile_surface_stress_averaged_over_directions_N_per_m": 1.4, "outer_atoms_move_out_from_slab_middle_A": [{"Zr": -0.32}, {"Ni": -0.02}]}, "structure": {"cell": {"a": 4.648, "b": 8.157, "c": 6.241, "beta": 106.03}, "sites": [["Zr", "4i", 0.3917, 0, 0.7277], ["Ni", "2a", 0, 0, 0], ["Ni", "4e", 0.25, 0.25, 0], ["Ni", "8j", 0.1269, 0.1663, 0.3434]], "relaxed_in": "r²SCAN", "starting_structure": "a calculated one from the Materials Project", "slab": {"atoms": 27, "thickness_A": 11.8, "surface_cell": {"a": 4.69, "b": 6.24, "gamma": 82.1}}}, "ground_state": {"method": "r²SCAN", "program": "dft", "energy_above_hull_meV_per_atom": 0, "magnetic_order": "none"}, "notes_on_the_results": {"notes": ["Another cut of this face gives 2.45 J/m², as the mean of its two sides.", "Another cut of this face gives 2.48 J/m²."]}, "run_times": {"this_property": ["The learned potential PET-OMat, first guess at the structure, which DFT may not use (9 atoms): 8 s on 4 vCPUs (Intel Xeon).", "The learned potential PET-OMat, screening and relaxations of candidate slabs, 4 runs (at most 112 atoms): from 53 s (1 face) to 4.1 min (13 faces) on 16 vCPUs (AMD EPYC), summing to 8.1 min.", "r²SCAN relaxation in a fixed cell, 5 runs (cell with vacuum): from 28 s (27 atoms, 64 k-points, 5 steps) to 79 s (54 atoms, 24 k-points, 4 steps) on 16 vCPUs (AMD EPYC), summing to 4.6 min.", "r²SCAN single point, 9 runs: from 21 s (9 atoms, 1,584 k-points) to 1.9 min (54 atoms, 60 k-points, cell with vacuum) on 16 vCPUs (AMD EPYC), summing to 9.2 min.", "Together these used 5.8 vCPU-hours.", "These runs were for 5 cuts of its faces together."]}}